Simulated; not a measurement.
{"formula": "WAl12", "space_group": "Im-3", "property": "phonon spectrum", "method": {"name": "harmonic phonons by finite displacements in r²SCAN", "program": "The DFT code for the forces and phonopy 4.13 for the interpolation, with our own scripts for the force constants and sums", "known_error": "In our tests on crystals that r²SCAN makes metals without moments, the entropy at 298 K was typically 2% from the measured one and at worst 13% too low (13 crystals), the highest optical frequency at Γ, without any longitudinal shift, typically 4% and at worst 14% (14), and the zone's boundary wasn't tested."}, "notes": ["The force constants are from frozen waves at 3 distinct wavevectors, on a superlattice that is at least 13 Å across.", "The electrons are smeared by 0.15 eV, which weakens any anomaly that comes from the Fermi surface.", "The sums over the modes are given whether or not the crystal survives to each temperature, and leave out anharmonicity, thermal expansion and the electrons' part.", "The k-points can move a metal's low modes far: in our tests a denser mesh raised one by half in one metal, and made a large imaginary one real in another.", "An instability that the Fermi surface causes between the calculated wavevectors could be missed, as could a weak one to a uniform strain.", "The Debye temperature is that of a Debye spectrum with the same mean frequency, and can lie far from the usual one, which rests on the sound waves.", "The dispersion's lines are in the reciprocal axes of the conventional cell, and run from Γ up to the wave that doubles the primitive cell. A point with * is interpolated, which is least sure for the lowest branches, and can make a real mode imaginary.", "The values leave out spin–orbit coupling."], "values": {"has_imaginary_modes": false, "highest_frequency_cm-1": 384, "optical_frequencies_at_gamma_cm-1": [151, 151, 151, 172, 172, 172, 174, 189, 189, 189, 214, 214, 214, 216, 216, 228, 245, 245, 247, 247, 247, 249, 249, 249, 306, 306, 306, 314, 314, 314, 328, 328, 328, 328, 328, 384], "frequencies_at_zone_boundary_cm-1": {"N": [91, 99, 127, 138, 140, 154, 155, 177, 185, 185, 187, 196, 202, 204, 206, 213, 215, 217, 223, 236, 236, 242, 243, 256, 259, 267, 290, 291, 293, 296, 299, 305, 324, 328, 331, 333, 337, 343, 355], "H": [136, 136, 136, 138, 138, 138, 159, 159, 159, 177, 177, 177, 193, 193, 217, 217, 217, 237, 237, 242, 242, 242, 257, 285, 285, 285, 286, 286, 286, 291, 291, 291, 310, 310, 316, 336, 336, 336, 339]}, "dispersion_cm-1": {"(ζ, 0, 0)": {"ζ = 0": [0, 0, 0, 151, 151, 151, 172, 172, 172, 174, 189, 189, 189, 214, 214, 214, 216, 216, 228, 245, 245, 247, 247, 247, 249, 249, 249, 306, 306, 306, 314, 314, 314, 328, 328, 328, 328, 328, 384], "ζ = 1/2*": [85, 85, 115, 141, 149, 150, 162, 166, 186, 187, 188, 195, 197, 200, 201, 209, 217, 219, 220, 226, 230, 252, 256, 263, 266, 275, 280, 283, 290, 304, 308, 311, 315, 325, 325, 330, 333, 337, 361], "ζ = 1": [136, 136, 136, 138, 138, 138, 159, 159, 159, 177, 177, 177, 193, 193, 217, 217, 217, 237, 237, 242, 242, 242, 257, 285, 285, 285, 286, 286, 286, 291, 291, 291, 310, 310, 316, 336, 336, 336, 339]}, "(ζ, ζ, 0)": {"ζ = 0": [0, 0, 0, 151, 151, 151, 172, 172, 172, 174, 189, 189, 189, 214, 214, 214, 216, 216, 228, 245, 245, 247, 247, 247, 249, 249, 249, 306, 306, 306, 314, 314, 314, 328, 328, 328, 328, 328, 384], "ζ = 1/4*": [55, 62, 96, 143, 152, 154, 160, 173, 175, 182, 190, 193, 194, 199, 210, 211, 213, 226, 229, 230, 241, 242, 244, 251, 262, 268, 274, 291, 297, 298, 313, 315, 317, 323, 326, 330, 336, 339, 372], "ζ = 1/2": [91, 99, 127, 138, 140, 154, 155, 177, 185, 185, 187, 196, 202, 204, 206, 213, 215, 217, 223, 236, 236, 242, 243, 256, 259, 267, 290, 291, 293, 296, 299, 305, 324, 328, 331, 333, 337, 343, 355]}, "(ζ, ζ, ζ)": {"ζ = 0": [0, 0, 0, 151, 151, 151, 172, 172, 172, 174, 189, 189, 189, 214, 214, 214, 216, 216, 228, 245, 245, 247, 247, 247, 249, 249, 249, 306, 306, 306, 314, 314, 314, 328, 328, 328, 328, 328, 384], "ζ = 1/2*": [117, 117, 117, 139, 139, 139, 159, 159, 184, 184, 184, 205, 205, 205, 212, 221, 221, 221, 237, 237, 248, 248, 248, 256, 256, 256, 269, 280, 280, 280, 319, 319, 319, 328, 328, 345, 345, 345, 346], "ζ = 1": [136, 136, 136, 138, 138, 138, 159, 159, 159, 177, 177, 177, 193, 193, 217, 217, 217, 237, 237, 242, 242, 242, 257, 285, 285, 285, 286, 286, 286, 291, 291, 291, 310, 310, 316, 336, 336, 336, 339]}}, "density_of_states": {"bin_width_cm-1": 20, "percent_of_modes": [0, 0, 0, 1, 2, 2, 5, 6, 6, 10, 12, 9, 8, 7, 8, 7, 12, 4, 1, 0]}, "mean_frequency_cm-1": 235, "mean_frequency_by_element_cm-1": {"W": 151, "Al": 242}, "debye_temperature_of_the_mean_frequency_K": 450, "widest_gap_cm-1": 0, "zero_point_energy_meV_per_atom": 43.7, "vibrational_free_energy_meV_per_atom": {"50 K": 44, "100 K": 42, "200 K": 31, "298 K": 10, "600 K": -96, "1000 K": -294}, "vibrational_entropy_J_per_K_mol_atoms": {"50 K": 0.9, "100 K": 5.4, "200 K": 16.2, "298 K": 24.6, "600 K": 41.0, "1000 K": 53.6}, "isochoric_heat_capacity_J_per_K_mol_atoms": {"50 K": 2.8, "100 K": 11.0, "200 K": 19.6, "298 K": 22.3, "600 K": 24.2, "1000 K": 24.7}, "isochoric_specific_heat_at_298_K_J_per_g_K": 0.57, "mean_on_site_force_constant_N_per_m": {"W": 287, "Al": 100}, "rms_displacement_along_one_axis_at_298_K_Å": {"W": 0.055, "Al": 0.085}, "rms_displacement_along_one_axis_at_0_K_Å": {"W": 0.027, "Al": 0.054}}, "structure": {"cell": {"a": 7.539}, "sites": [["W", "2a", 0, 0, 0], ["Al", "24g", 0, 0.1869, 0.3075]], "relaxed_in": "r²SCAN", "starting_structure": "a calculated one from the Materials Project"}, "ground_state": {"method": "r²SCAN", "program": "dft", "energy_above_hull_meV_per_atom": 17, "magnetic_order": "none"}, "notes_on_the_results": {"notes": ["The zone's boundary is listed only where a wave doubles the cell. The softest mode there has 56% of its kinetic energy on W and 44% on Al, and moves the atoms mostly across the wavevector. W moves furthest.", "The spectrum has no gap wider than 6 cm⁻¹."]}, "run_times": {"this_property": ["r²SCAN single point (13 atoms, 6×6×6 k-mesh): 3 s on 4 vCPUs (AMD EPYC).", "r²SCAN single point, 18 runs: from 6 s (13 atoms, 6×6×6 k-mesh) to 28 s (26 atoms, 108 k-points) on 16 vCPUs, summing to 4.2 min.", "phonopy, phonon spectrum and thermal properties from given force constants (13 atoms): 1 s on 4 vCPUs (AMD EPYC).", "phonopy, phonon density of states from given force constants (13 atoms): 1 s on 4 vCPUs (AMD EPYC).", "phonopy, phonon dispersion from given force constants (13 atoms): 2 s on 4 vCPUs (AMD EPYC).", "Together these used 68 vCPU-minutes."]}}